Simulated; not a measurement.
{"formula": "GaP", "space_group": "F-43m", "property": "sound speeds, the Debye temperature, and rough estimates of the thermal conductivity", "method": {"name": "Christoffel's equation for sound, starting from the crystal as relaxed in vdW-DF-cx", "program": "VASP 6.6.1", "run_in": "vdW-DF-cx", "by_quantity": ["Debye temperature, longitudinal speed of sound, transverse speed of sound: vdW-DF-cx, from the elastic constants"], "in_general": "The elastic constants, from strained cells in the ground state's own method, give the speeds and the Debye temperature. Cahill's model gives the conductivity of a glass, and Slack's formula a rough one for the crystal, with no scattering calculated and the anharmonicity guessed from Poisson's ratio. In our test on 51 measured crystals, with r²SCAN's elastic constants, Slack's was typically off by a factor of 2.6, either way. The ground state's own program gives the stresses. Our own scripts fit the elastic constants to them, and apply the published formulas."}, "values": {"longitudinal_sound_speed_of_a_polycrystal_in_km/s": 6.07, "shear_sound_speed_of_a_polycrystal_in_km/s": 3.55, "Debye_mean_of_the_sound_speeds_in_km/s": 3.91, "highest_sound_speed_in_any_direction_in_km/s": 6.43, "lowest_sound_speed_in_any_direction_in_km/s": 2.96, "acoustic_impedance_of_a_polycrystal_in_MRayl": 25.0, "Debye_temperature_from_the_elastic_constants_in_K": 426, "least_lattice_thermal_conductivity_at_300_K_by_Cahill's_model_in_W/(m_K)": 0.87, "lattice_thermal_conductivity_at_300_K_by_Slack's_formula_in_W/(m_K)": 34.0}, "structure": {"cell": {"a": 5.457}, "sites": [["Ga", "4a", 0, 0, 0], ["P", "4c", 0.25, 0.25, 0.25]], "relaxed_in": "vdW-DF-cx", "starting_structure": "a measured one from the Crystallography Open Database"}, "notes_on_the_results": {"notes": ["Sound, from the elastic constants by VASP's vdW-DF-cx: in a polycrystal 6.07 km/s lengthwise and 3.55 in shear, from a bulk modulus of 82.4 GPa, a shear modulus of 51.8 GPa and a density of 4.12 g/cm³. Its acoustic impedance is 25.0 MRayl.", "The three waves' speeds in km/s are 5.63, 4.00 and 4.00 along a. Over all directions they range from 2.96 to 6.43.", "Debye temperature: 426 K, from a mean speed of 3.91 km/s, which is over the single crystal's directions and weights the slowest waves most.", "Cahill's model gives 0.87 W/(m K) at 300 K for the conductivity that its lattice would have as a glass, which is roughly the least that it could have.", "Slack's formula gives 34 W/(m K) at 300 K, for 2 atoms in the primitive cell and a Grüneisen parameter of 1.45, which is only guessed from Poisson's ratio, 0.24. No scattering of phonons was calculated."]}, "run_times": {"this_calculation": ["The learned potential PET-OMat, finite-difference Hessian to precondition DFT's relaxation, 2 runs (2 atoms): 10 s each on 4 vCPUs (AMD EPYC).", "VASP, vdW-DF-cx relaxation in a fixed cell for the elastic constants, 2 runs (2 atoms, 432 k-points, 2 steps): 25 s each on 16 vCPUs (Intel Xeon).", "Together these used 15 vCPU-minutes."]}}